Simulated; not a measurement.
{"formula": "Rb2SnO3", "space_group": "Cmcm", "property": "relaxed structure and formation energy", "method": {"name": "r²SCAN", "program": "dft", "known_error": "On oxides and halides in our tests, it missed measured formation enthalpies by 0.07 eV per atom and volumes by 1% on average. Its competing phases and elements may have used any of our builds. Put on one zero, their energies agreed within 0.13 meV per atom in nine of ten, but about one magnetic run in fifty ended in another state."}, "notes": ["A learned potential took the relaxation's first steps, and DFT finished it. No distortion of lower symmetry was looked for, except any that an order of spins or orbitals brings, so the crystal may be unstable against one.", "The values with spin–orbit coupling rest on a further run, with no atom moved. All the others leave it out.", "The hull is built from a list of measured and predicted phases of these elements, in the same method. Most of those were relaxed by a learned potential and then loosely by DFT, which in a few left the potential's cell as it was.", "A label such as O1 counts that element's sites, in the structure's order.", "The formation energy is relative to bcc Rb, grey Sn and O₂ molecules.", "The gap in r²SCAN is typically 20 to 30% too narrow, by our tests."], "values": {"formation_energy_eV_per_atom": -1.756, "energy_above_hull_meV_per_atom": 0, "cohesive_energy_eV_per_atom": 3.97, "band_gap_eV": 2.97, "gap_is_direct": true, "least_direct_gap_eV": 2.97, "density_g_per_cm3": 4.88, "volume_Å3_per_atom": 19.15, "magnetic_order": "none", "formation_energy_with_spin_orbit_eV_per_atom": -1.753, "band_gap_with_spin_orbit_eV": 2.97, "least_direct_gap_with_spin_orbit_eV": 2.97, "dimensions_of_bonding": 3, "is_polar": false, "nearest_neighbours_Å": {"Sn–O": 1.94, "Rb–O": 2.8}, "neighbours": {"Rb": "7 O at 2.80 to 3.36 Å [1 more O at 3.92 Å]", "Sn": "5 O (1 at 1.94 and 4 at 2.07 Å) [SnO₅ square pyramid]", "O1": "1 Sn at 1.94 Å and 6 Rb (2 at 2.80 and 4 at 3.36 Å)", "O2": "2 Sn at 2.07 Å (99° apart) and 4 Rb (2 at 2.90 and 2 at 3.06 Å)"}, "shortest_distances_of_other_pairs_Å": {"Sn–Sn": 3.16, "Rb–Rb": 3.43, "Rb–Sn": 3.64}, "lowest_mixture_of_other_formulas": [{"formula": "Rb4SnO4", "space_group": "P-1", "share_of_atoms": 0.6, "formation_energy_eV_per_atom": -1.623, "structure_is_from": "the Materials Project"}, {"formula": "Rb2Sn3O7", "space_group": "Pnma", "share_of_atoms": 0.4, "formation_energy_eV_per_atom": -1.851, "structure_is_from": "the Materials Project"}], "energy_above_that_mixture_meV_per_atom": -43}, "structure": {"cell": {"a": 10.663, "b": 7.472, "c": 5.767}, "sites": [["Rb", "8g", 0.1607, 0.1424, 0.25], ["Sn", "4c", 0, 0.5862, 0.25], ["O", "4c", 0, 0.8453, 0.25], ["O", "8e", 0.3746, 0, 0]], "relaxed_in": "r²SCAN", "before_relaxation": {"source": "a calculated one from the Open Quantum Materials Database", "space_group": "Cmcm", "cell": {"a": 10.692, "b": 7.418, "c": 5.803}, "sites": [["Rb", "8g", 0.1615, 0.1435, 0.25], ["Sn", "4c", 0, 0.5879, 0.25], ["O", "4c", 0, 0.8511, 0.25], ["O", "8e", 0.3729, 0, 0]]}}, "notes_on_the_results": {"notes": ["Through its 5 O, Sn shares edges with 2 Sn. That count leaves out Rb.", "Another structure of this formula, one from the Materials Project in space group Cmc2_1, is level with the crystal, and has nearly the same volume.", "The relaxed crystal is itself among the listed phases, one built by analogy with a form of Cs₂SnO₃.", "No moments survive from a start with parallel spins.", "The band gap is direct, at Γ."]}, "run_times": {"relaxation_and_ground_state": ["The learned potential PET-MAD, first guess at the structure, which DFT may not use (12 atoms): 12 s on 4 vCPUs (Intel Xeon).", "r²SCAN single point, 3 runs (12 atoms): from 6 s (36 k-points) to 17 s (180 k-points) on 4 vCPUs, summing to 30 s.", "r²SCAN relaxation (12 atoms, 36 k-points, 5 steps): 9 s on 4 vCPUs (AMD EPYC).", "r²SCAN single point with band energies, 2 runs (12 atoms, 36 k-points): 10 s (bands at 4 k-points) and 19 s (bands at 70 k-points) on 4 vCPUs (Intel Xeon).", "r²SCAN+SOC single point with band energies (12 atoms, 36 k-points, bands at 11 k-points): 5 s on 16 vCPUs (AMD EPYC).", "Together these used 6.7 vCPU-minutes."]}}